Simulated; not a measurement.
{"material": "amorphous SiO₂/largely crystalline HfO₂ with an oxide layer of 75% La and 25% Sm", "family": "dipole layers between amorphous silica and largely crystalline hafnia", "design": {"dopant": "La", "codopant": "Sm", "share": 25}, "added_cations_1e14_per_cm2": {"La": 5.44, "Sm": 1.81}, "method": "Learned potentials made this structure. NEP89 quenched the two films, and PET-MAD relaxed them, and then, with every mass set to 25 u, melted the middle of the stack at 5000 K, held it at 3200 K for 4.5 ps, cooled it to 1400 K in 9 ps and then to 100 K, and relaxed it. r²SCAN in our DFT code at 500 eV (PAW, Γ point, dipole correction) then relaxed it for up to 12 steps, towards 0.12 eV/Å. Atoms tagged 0 stayed where the potentials put them, and those tagged 2 moved as one body. The undoped stacks' and crystalline oxides' values were calculated beforehand in our DFT code, with the same PAW files. A threshold shift is the vacuum step of a blank, which is the same stack with a layer of HfO₂, less this stack's. The learned potential is poor for open 4f shells, so it melted Y in place of Sm, and only the DFT relaxation tells the two apart. There Sm is trivalent, with its 4f electrons held in the core, so their levels are left out of the gap.", "check_against_measurements": "This method missed its check: for six elements, differences between mean shifts were 0.32 V off, where 0.25 was allowed and predicting no change gives 0.44. That supports a large change's direction, and not its size. The other quantities are unchecked. No measured shift was compared for Sm.", "limits": "There is no silicon channel, gate metal or fixed charge, and the layer was put at the interface by hand. The potentials have no explicit long-range electrostatics. PET-MAD's energies favour large dipoles more than r²SCAN's do, so it probably exaggerates differences between layers. The slab's free faces can set its gap. The melt's height is fixed by an assumed volume for each oxide, which the added thickness mostly repeats.", "note": "This is one small glass. Its step scatters from glass to glass by 0.6 to 1.2 V, depending on the layer, so only the mean of many is a prediction. A state's shares are as our DFT code divides it among the atoms, and another division would give other shares.", "caution": "Some of these results are doubtful; see the notes after them.", "zero_of_the_shifts": "The blank only adds HfO₂ to HfO₂, which should shift nothing, yet its vacuum step lies 0.26 ± 0.05 V from that of the stack with no layer, for an unknown cause. So the zero of these shifts is unsure by about that much, and those from the blank were mostly more negative than the measured ones.", "threshold_shift_of_all_cells_V": {"mean": -0.629, "standard_error": 0.072, "cells": 127, "mean_from_the_stack_with_no_layer": -0.373}, "r2SCAN": {"vacuum_step_hafnia_less_silica_eV": -0.884, "slab_gap_eV": 4.202, "highest_filled_state_shares": {"Si": 0.0, "O": 0.95, "Hf": 0.04, "Sm": 0.01, "La": 0.0}, "lowest_empty_state_shares": {"Si": 0.01, "O": 0.15, "Hf": 0.04, "Sm": 0.0, "La": 0.8}, "threshold_shift_V": -0.356, "largest_force_left_eV_per_angstrom": 0.088, "dopants": {"La": {"effective_coordination_number": 5.08, "oxygen_bond_angstrom": 2.416, "share_of_its_oxygens_on_Si": 0.63, "share_of_its_oxygens_on_Hf": 0.56}, "Sm": {"effective_coordination_number": 5.88, "oxygen_bond_angstrom": 2.312, "share_of_its_oxygens_on_Si": 0.31, "share_of_its_oxygens_on_Hf": 0.85}}, "Si_O_Si_bridges": 37, "oxygens_on_one_Si": 22, "O_O_bonds": 0}, "structure_from_the_learned_potentials": {"cell_angstrom": [10.5, 10.5, 30.0], "elements": "Si Si O O O O Si Si O Si Si Si O O Si O O O O O Si Si Si O Si Si O O Si Si O Si O O O O O Si Si O O O O O O O O O O O Si O Si O O O Si O O O Si O O O O O O O O Si Si O O O O O Hf Hf Hf O O O Hf O O O O O Hf O Hf O Hf O O O O Hf O O Hf O Hf Hf Hf O O Hf Hf O Hf O O O O O Hf O O O O O Hf Hf Hf O Hf O Hf O O O O O O Hf O O O O O Hf O Hf Sm O O O La O O La O La O Sm O La O La La O O O", "tags": "11101110100010000010101010011111000100001110011001001010010111100110010111211111121212222121212112221222111211222212111221212112221111222222112111111111111111111111", "positions_angstrom": [[0.438, 1.391, 10.655], [8.179, 1.033, 9.44], [1.72, 5.573, 9.745], [2.651, 1.291, 7.465], [3.413, 9.382, 11.515], [0.85, 10.417, 14.37], [7.307, 8.308, 14.244], [8.625, 1.405, 6.356], [6.4, 3.973, 14.244], [2.862, 2.906, 7.396], [1.826, 6.92, 8.748], [10.411, 3.842, 6.306], [1.706, 3.125, 16.907], [6.499, 3.457, 7.629], [7.624, 4.631, 7.673], [4.256, 3.054, 6.474], [7.015, 5.874, 6.849], [8.949, 10.359, 5.933], [7.686, 5.855, 17.075], [7.37, 8.236, 5.807], [0.905, 1.406, 13.744], [3.783, 0.12, 7.503], [2.015, 3.971, 9.958], [3.461, 9.398, 6.471], [7.31, 7.408, 17.1], [7.291, 8.768, 9.014], [8.755, 1.414, 7.999], [8.912, 9.438, 19.652], [7.373, 2.712, 19.585], [7.815, 3.953, 10.581], [0.271, 1.604, 12.271], [3.28, 3.216, 12.784], [2.096, 7.242, 5.602], [6.136, 8.044, 8.123], [7.091, 1.838, 5.869], [6.96, 1.619, 13.111], [9.135, 4.276, 7.218], [0.604, 6.722, 6.09], [6.324, 7.329, 6.66], [3.176, 3.6, 8.854], [0.657, 6.859, 12.753], [7.7, 6.907, 13.518], [7.634, 2.391, 10.136], [7.843, 4.937, 9.237], [9.776, 2.42, 5.724], [7.673, 8.004, 10.37], [1.718, 8.276, 9.651], [1.421, 3.504, 6.889], [3.222, 7.095, 7.925], [9.05, 4.503, 11.421], [3.409, 7.758, 6.447], [8.639, 8.682, 8.054], [6.246, 3.034, 12.9], [4.869, 7.239, 5.938], [8.55, 9.321, 14.454], [10.0, 7.893, 5.824], [8.78, 8.806, 6.406], [1.635, 0.365, 10.309], [7.026, 10.352, 9.261], [6.519, 4.083, 11.647], [1.311, 6.541, 14.17], [2.63, 3.748, 11.435], [0.792, 2.846, 9.93], [5.224, 0.85, 7.278], [3.758, 9.966, 8.964], [2.474, 1.98, 13.544], [1.217, 4.97, 14.664], [0.204, 5.249, 5.469], [0.657, 6.54, 7.707], [2.646, 9.587, 10.125], [5.748, 2.313, 6.757], [9.542, 0.663, 10.254], [8.745, 3.29, 20.132], [6.309, 2.539, 20.843], [7.921, 2.57, 24.526], [3.691, 9.35, 20.614], [10.156, 8.002, 20.315], [4.951, 4.14, 20.337], [6.488, 4.226, 16.453], [3.745, 2.327, 20.305], [3.003, 1.19, 17.865], [2.671, 6.075, 24.519], [2.094, 6.226, 18.999], [10.363, 2.573, 24.468], [0.189, 2.241, 14.946], [7.923, 6.069, 24.521], [2.664, 9.574, 24.523], [10.316, 7.826, 22.512], [9.067, 7.822, 24.098], [1.436, 9.543, 16.733], [6.48, 9.57, 22.998], [0.984, 2.713, 20.827], [9.068, 0.819, 24.1], [3.387, 4.527, 19.18], [7.594, 4.317, 22.709], [0.772, 9.601, 20.92], [0.535, 1.492, 18.574], [3.815, 0.821, 24.099], [5.067, 0.82, 22.514], [7.596, 0.818, 22.712], [2.086, 2.778, 19.085], [5.067, 7.819, 22.512], [3.815, 7.823, 24.095], [3.817, 4.322, 24.1], [7.41, 9.965, 18.359], [6.286, 9.581, 20.806], [1.186, 6.094, 20.896], [1.231, 6.075, 22.992], [10.164, 9.058, 15.811], [0.685, 4.526, 18.791], [6.481, 6.069, 22.997], [7.595, 7.821, 22.71], [5.067, 4.32, 22.515], [10.318, 0.821, 22.513], [3.748, 7.374, 18.884], [10.364, 6.074, 24.466], [5.118, 7.931, 20.265], [5.42, 0.158, 18.667], [6.801, 0.392, 16.594], [2.345, 7.825, 22.704], [2.346, 0.824, 22.707], [4.094, 10.299, 15.483], [6.48, 2.567, 22.998], [4.784, 0.967, 16.899], [1.228, 9.575, 22.993], [9.67, 0.353, 16.645], [4.632, 0.483, 20.507], [10.359, 9.575, 24.468], [1.232, 2.573, 22.995], [2.67, 2.574, 24.524], [6.376, 3.677, 18.68], [8.597, 8.43, 17.124], [8.291, 3.388, 16.27], [7.881, 1.283, 19.088], [5.106, 9.57, 24.466], [9.068, 4.318, 24.096], [5.112, 2.57, 24.472], [5.113, 6.074, 24.472], [7.916, 9.57, 24.531], [2.346, 4.323, 22.709], [9.029, 6.282, 20.362], [10.11, 4.688, 20.494], [10.318, 4.319, 22.51], [1.094, 1.09, 16.732], [3.133, 4.422, 15.867], [4.707, 2.45, 12.539], [3.672, 4.452, 13.702], [5.975, 8.797, 13.459], [8.293, 1.392, 15.047], [5.063, 5.613, 15.949], [6.446, 8.027, 18.376], [4.495, 10.456, 13.138], [5.699, 5.993, 20.716], [5.251, 6.214, 13.73], [2.224, 6.026, 17.01], [9.988, 0.828, 20.319], [6.569, 7.846, 15.688], [9.195, 6.768, 11.602], [0.666, 7.56, 18.695], [3.227, 8.154, 16.547], [10.298, 4.747, 16.484], [2.871, 7.094, 14.419], [4.927, 2.882, 16.374], [0.305, 7.221, 15.337]]}, "structure_after_r2SCAN": {"cell_angstrom": [10.5, 10.5, 30.0], "elements": "Si Si O O O O Si Si O Si Si Si O O Si O O O O O Si Si Si O Si Si O O Si Si O Si O O O O O Si Si O O O O O O O O O O O Si O Si O O O Si O O O Si O O O O O O O O Si Si O O O O O Hf Hf Hf O O O Hf O O O O O Hf O Hf O Hf O O O O Hf O O Hf O Hf Hf Hf O O Hf Hf O Hf O O O O O Hf O O O O O Hf Hf Hf O Hf O Hf O O O O O O Hf O O O O O Hf O Hf Sm O O O La O O La O La O Sm O La O La La O O O", "tags": "11101110100010000010101010011111000100001110011001001010010111100110010111211111121212222121212112221222111211222212111221212112221111222222112111111111111111111111", "positions_angstrom": [[0.446, 1.43, 10.577], [8.173, 1.037, 9.442], [1.7, 5.58, 9.721], [2.651, 1.291, 7.465], [3.407, 9.412, 11.492], [0.891, 10.666, 14.289], [7.468, 8.523, 14.028], [8.625, 1.405, 6.356], [6.481, 4.109, 14.11], [2.862, 2.906, 7.396], [1.826, 6.92, 8.748], [10.411, 3.842, 6.306], [1.74, 3.412, 16.748], [6.499, 3.457, 7.629], [7.624, 4.631, 7.673], [4.256, 3.054, 6.474], [7.015, 5.874, 6.849], [8.949, 10.359, 5.933], [7.783, 6.129, 16.888], [7.37, 8.236, 5.807], [0.975, 1.639, 13.65], [3.783, 0.12, 7.503], [1.966, 3.973, 9.897], [3.461, 9.398, 6.471], [7.373, 7.674, 16.886], [7.291, 8.768, 9.014], [8.755, 1.414, 7.999], [8.922, 9.712, 19.432], [7.409, 3.037, 19.382], [7.845, 3.954, 10.558], [0.368, 1.765, 12.167], [3.323, 3.384, 12.686], [2.096, 7.242, 5.602], [6.136, 8.044, 8.123], [7.091, 1.838, 5.869], [6.937, 1.73, 12.987], [9.135, 4.276, 7.218], [0.604, 6.722, 6.09], [6.324, 7.329, 6.66], [3.176, 3.6, 8.854], [0.792, 7.066, 12.522], [7.895, 7.091, 13.373], [7.608, 2.398, 10.114], [7.843, 4.937, 9.237], [9.776, 2.42, 5.724], [7.662, 7.997, 10.358], [1.707, 8.291, 9.621], [1.421, 3.504, 6.889], [3.222, 7.095, 7.925], [9.108, 4.44, 11.39], [3.409, 7.758, 6.447], [8.639, 8.682, 8.054], [6.25, 3.166, 12.801], [4.869, 7.239, 5.938], [8.679, 9.56, 14.276], [10.0, 7.893, 5.824], [8.78, 8.806, 6.406], [1.624, 0.383, 10.244], [7.026, 10.352, 9.261], [6.53, 4.199, 11.545], [1.429, 6.791, 13.958], [2.528, 3.748, 11.374], [0.755, 2.855, 9.778], [5.224, 0.85, 7.278], [3.758, 9.966, 8.964], [2.536, 2.23, 13.56], [1.284, 5.225, 14.447], [0.204, 5.249, 5.469], [0.657, 6.54, 7.707], [2.632, 9.601, 10.113], [5.748, 2.313, 6.757], [9.536, 0.687, 10.26], [8.805, 3.574, 19.922], [6.366, 2.873, 20.65], [7.964, 2.903, 24.331], [3.743, 9.704, 20.454], [10.191, 8.31, 20.111], [5.001, 4.484, 20.131], [6.599, 4.485, 16.293], [3.824, 2.658, 20.085], [3.081, 1.503, 17.651], [2.714, 6.408, 24.325], [2.119, 6.561, 18.801], [10.406, 2.906, 24.274], [0.223, 2.506, 14.799], [7.966, 6.402, 24.326], [2.707, 9.907, 24.329], [10.359, 8.159, 22.317], [9.11, 8.155, 23.904], [1.537, 9.821, 16.602], [6.524, 9.903, 22.804], [1.053, 3.077, 20.645], [9.111, 1.152, 23.906], [3.433, 4.874, 18.994], [7.637, 4.65, 22.514], [0.799, 9.896, 20.724], [0.63, 1.802, 18.41], [3.858, 1.154, 23.904], [5.11, 1.153, 22.319], [7.639, 1.151, 22.518], [2.148, 3.107, 18.898], [5.11, 8.152, 22.317], [3.858, 8.156, 23.901], [3.86, 4.655, 23.906], [7.46, 10.246, 18.115], [6.333, 9.906, 20.611], [1.229, 6.428, 20.7], [1.274, 6.408, 22.798], [10.258, 9.307, 15.699], [0.735, 4.85, 18.6], [6.524, 6.402, 22.803], [7.638, 8.154, 22.516], [5.11, 4.654, 22.321], [10.361, 1.154, 22.318], [3.759, 7.732, 18.694], [10.407, 6.407, 24.271], [5.157, 8.274, 20.053], [5.443, 0.374, 18.441], [6.858, 0.663, 16.364], [2.388, 8.158, 22.51], [2.389, 1.158, 22.512], [4.198, 10.539, 15.257], [6.523, 2.9, 22.804], [4.849, 1.221, 16.689], [1.271, 9.908, 22.799], [9.727, 0.604, 16.525], [4.702, 0.811, 20.298], [10.402, 9.908, 24.273], [1.274, 2.906, 22.801], [2.713, 2.907, 24.33], [6.44, 4.036, 18.498], [8.653, 8.691, 16.936], [8.388, 3.646, 16.121], [7.837, 1.599, 18.841], [5.149, 9.903, 24.272], [9.111, 4.652, 23.901], [5.155, 2.903, 24.278], [5.156, 6.407, 24.277], [7.959, 9.904, 24.337], [2.389, 4.656, 22.514], [9.072, 6.58, 20.202], [10.159, 4.996, 20.302], [10.36, 4.652, 22.316], [1.164, 1.36, 16.584], [3.237, 4.695, 15.677], [4.721, 2.591, 12.402], [3.793, 4.692, 13.442], [6.151, 8.96, 13.181], [8.391, 1.651, 14.872], [5.223, 5.889, 15.718], [6.467, 8.313, 18.122], [4.657, 10.616, 12.936], [5.717, 6.341, 20.521], [5.405, 6.427, 13.494], [2.276, 6.34, 16.826], [9.946, 1.17, 20.119], [6.677, 8.097, 15.448], [9.314, 6.75, 11.459], [0.654, 7.851, 18.465], [3.324, 8.425, 16.322], [10.368, 5.018, 16.287], [3.008, 7.272, 14.217], [5.042, 3.14, 16.251], [0.461, 7.53, 15.104]]}, "notes_on_the_results": {"known_limit": "Where our DFT code holds a lanthanide's 4f shell in the core, it uses pslibrary's PAW files with an added f projector. That projector was set by agreement with VASP, so a repeat in VASP isn't wholly independent. "}, "run_times": ["melt and quench of 2 cells with the learned potential PET-MAD, 64 runs (164 atoms): 2,258 to 6,462 s each on 4 vCPUs (AMD EPYC, Intel Xeon).", "r²SCAN relaxation in our DFT code, 128 runs (164 atoms): 135 to 974 s each on 16 vCPUs (AMD EPYC, Intel Xeon).", "HSE06 single point in our DFT code, 4 runs (164 atoms): 419 to 680 s each on 16 vCPUs (AMD EPYC, Intel Xeon)."]}